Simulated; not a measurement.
{"formula": "Li2Ti2Pt2GaAl", "space_group": "P-4m2", "property": "refractive index and optical absorption", "method": {"name": "r²SCAN by independent particles, moved to HSE06's gap, without excitons, local fields, phonons or spin–orbit coupling", "program": "dft", "known_error": "In our tests on 54 crystals with direct gaps over 1.2 eV, it missed the refractive index measured below the gap by 3% on average, while Abbe numbers were about a quarter too high, and absorption near the edge was often only half the measured."}, "notes": ["If p, d or f levels of Pt form a band edge, spin–orbit coupling mixes them, which can brighten a weak or forbidden transition, though not one that parity forbids.", "The onsets share the error of HSE06's gap. In our tests on nine compounds of Pd, Pt or Ir without moments, none an oxide, fluoride or chloride, HSE06 missed the measured gap by 0.3 eV on average, either way.", "Coordinates of k are in the reciprocal axes of the conventional cell.", "The remaining notes are on the crystal's structure and ground state.", "In an intermetallic compound, boride, carbide or silicide of a transition metal, the gap in r²SCAN can be too wide as well as too narrow."], "caution": "Some of these results are doubtful; see the notes after them.", "values": {"refractive_index_at_long_wavelengths": 4.11, "electronic_permittivity": 16.9, "refractive_index_at_589_nm": 6.42, "refractive_index_at_589_nm_by_polarisation": {"across c": 6.41, "along c": 6.45}, "birefringence_at_long_wavelengths": 0.002, "birefringence_at_589_nm": 0.041, "abbe_number": null, "onset_of_direct_absorption_at_1_per_μm_eV": 2.08, "onset_above_band_gap_eV": 0.4, "onset_of_direct_absorption_at_10_per_μm_eV": 2.16, "direct_absorption_at_589_nm_per_μm": 1.7, "efficiency_of_an_ideal_solar_cell_0.5_μm_thick_by_direct_absorption_percent": 17.1}, "structure": {"cell": {"a": 4.314, "c": 6.106}, "sites": [["Li", "2g", 0, 0.5, 0.246], ["Ti", "1a", 0, 0, 0], ["Ti", "1c", 0.5, 0.5, 0.5], ["Pt", "2g", 0, 0.5, 0.7458], ["Ga", "1b", 0.5, 0.5, 0], ["Al", "1d", 0, 0, 0.5]], "relaxed_in": "r²SCAN", "starting_structure": "a calculated one from the Open Quantum Materials Database"}, "ground_state": {"method": "r²SCAN", "program": "dft", "energy_above_hull_meV_per_atom": 0, "magnetic_order": "none"}, "notes_on_the_results": {"notes": ["Every transition is moved up by 0.42 eV, which makes the least direct gap 1.91 eV, as in HSE06. The band gap in HSE06 is 1.68 eV, and without phonons nothing is absorbed between the two.", "The transition across r²SCAN's least direct gap, at a point near k = (0.35, 0, 0), is forbidden or nearly so: its Kane energy 2|p|²/m is under 0.01 eV. The first transition at that point whose mean Kane energy is 1 eV or more lies 0.80 eV higher.", "The polarisations' onsets lie close together: their spread, from where one reaches 1 per μm to where all do, is 0.03 eV.", "Up to 9 eV, the mean ε₂, smoothed by 0.1 eV, has peaks of 53 at 2.5 eV, 18 at 4.4 eV, 18 at 5.4 eV and 6.0 at 8.2 eV.", "Light of 589 nm lies above the direct gap, so the index there is the real part of a complex one, which we haven't tested and which can change fast with the wavelength. The mean index doesn't rise from 656 nm to 486, where it is 5.37 and 5.37, so it has no Abbe number.", "Sunlight (AM1.5G) offers 23.2 mA/cm² above the band gap of 1.68 eV, of which a film 500 nm thick on a mirror, with no reflection at its front, absorbs 13.6 by direct transitions. With only the radiative loss of a perfect absorber with that gap, a film's efficiency would be 17.1%.", "Spin–orbit coupling, which is left out, narrows the least direct gap by 0.08 eV, and may move the onsets by as much."]}, "run_times": {"this_property": ["HSE06 single point with band energies (8 atoms, 245 k-points, bands at 8 k-points): 30 s on 16 vCPUs (Intel Xeon).", "r²SCAN single point with independent-particle optics (8 atoms, 150 k-points, 75-point k-mesh for the optics, 86 bands, k·p interpolation between the k-points): 50 s on 4 vCPUs (Intel Xeon).", "r²SCAN single point with independent-particle optics (8 atoms, 150 k-points, 1 k-point for the optics, 32 empty bands): 20 s on 4 vCPUs (Intel Xeon).", "Together these used 13 vCPU-minutes."]}}